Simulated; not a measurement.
{"material": "amorphous Si₇₀Y₁₈B₁₂ oxynitride with 57% N", "family": "silicate glasses and oxynitrides", "design": {"base": "Si", "second": "Y", "second_percent": 18, "third": "B", "third_percent": 12, "fourth": null, "fourth_percent": 0, "nitrogen": 57}, "nominal_atomic_percent": {"B": 4.92, "N": 33.64, "O": 25.37, "Si": 28.69, "Y": 7.38}, "method": "One cell of this glass, which learned potentials quenched from the melt and DFT then relaxed. One cell's values scatter about the glass's. Springs kept the hot anions from pairing. So fast a quench leaves more disorder than a real glass has, and the composition may really crystallise or unmix. VASP then calculated the cells in r²SCAN+rVV10 at one k-point, without spin. A cell counts as relaxed if no force is over 0.15 eV/Å. A learned potential proposes how the ions follow a strain or a field, and directions in which it slides are pinned. That can leave one cell's modulus a fifth too high. The moduli are Voigt's averages, an upper bound. Neighbours are counted within 1.32 times the cation's usual distance to its three nearest anions, and their means are over the cations. The mean bond length averages each kind of bond's median. The formation energy is from the elements' crystals and molecules, whose runs had their own cutoff and k-meshes, with no correction. The electrons' responses are plain r²SCAN's. The spectrum is of independent electrons on a finer mesh, with the empty bands raised by HSE06's shift. Tauc's line is fitted where α is 30,000 to 200,000 per cm, and no gap is given where it ends well below the cells' lowest transitions. The index is at 633 nm, from ε∞ in a finite field, with that spectrum's dispersion.", "check_against_measurements": {"summary": "Against measurements on dense films and bulk glasses of oxides and oxynitrides, this method's mean error, and its root-mean-square error in a change, were: density 1% low and 5% (45 cases); Young's modulus 18% low and 21% (29 cases); index 1% high and 3% (34 cases); dielectric constant κ 3% low and 37% (76 cases); Tauc gap 13% low and 23% (31 cases, and 1 with no value). Over amorphous materials of all sorts, they were 1% high and 2% for 50 bond lengths, and 1% high and 13% for 53 coordination numbers. No formation energy or thermal conductivity was compared.", "properties": {"density": {"bar": "met", "least_change_taken_as_resolved": "12%"}, "Young's modulus": {"bar": "missed, with an error in a change of 21% (23% among films), against a bar of 11% and 64% for predicting no change", "least_change_taken_as_resolved": "26%"}, "refractive index": {"bar": "missed, with an error in a change of 4.1% among films, against a bar of 3.5% and 19% for predicting no change", "least_change_taken_as_resolved": "7%"}, "dielectric constant κ": {"bar": "missed, with an error in a change of 37% (45% among films), against a bar of 15% and 90% for predicting no change", "least_change_taken_as_resolved": "57%"}, "Tauc gap": {"bar": "missed, with an error in a change of 23%, against a bar of 9% and 39% for predicting no change", "least_change_taken_as_resolved": "26%"}, "mean bond length": {"bar": "missed, with an error in a change of 2.7% among films, against a bar of 2% and 22% for predicting no change", "least_change_taken_as_resolved": "4%"}, "mean coordination number": {"bar": "missed, with an error in a change of 13% (15% among films), against a bar of 10% and 69% for predicting no change", "least_change_taken_as_resolved": "17%"}}}, "caution": "Some of these results are doubtful; see the notes after them.", "atoms_in_the_cell": {"B": 5, "N": 34, "O": 25, "Si": 29, "Y": 7}, "density_g_per_cm3": 3.247, "youngs_modulus_gpa": 162.148, "mean_coordination": 4.341, "mean_bond_length_angstrom": 1.867, "formation_energy_ev_per_atom": -1.958, "static_dielectric_constant": 9.395, "refractive_index": 1.895, "tauc_gap_ev": 4.428, "bulk_modulus_gpa": 117.056, "shear_modulus_gpa": 63.882, "electronic_dielectric_constant": 3.494, "hse06_gap_between_levels_at_gamma_ev": 3.978, "failures": [], "structure_from_the_learned_potential": {"cubic_cell_side_angstrom": 10.673, "positions_angstrom": {"B": [[1.734, 8.716, 1.485], [7.802, 3.22, 3.259], [1.68, 4.01, 7.216], [8.728, 5.17, 1.858], [3.524, 2.125, 1.462]], "N": [[1.106, 7.501, 1.815], [9.523, 0.986, 0.18], [7.197, 0.479, 7.044], [7.523, 10.067, 1.331], [4.379, 7.634, 8.57], [5.587, 2.583, 8.345], [9.81, 9.562, 6.336], [9.402, 1.288, 5.351], [4.655, 4.817, 9.742], [6.566, 3.095, 3.892], [8.517, 9.06, 9.789], [0.332, 3.186, 9.896], [5.2, 9.358, 5.645], [4.238, 3.852, 4.967], [6.832, 6.275, 9.137], [4.744, 4.998, 7.343], [9.931, 0.844, 8.024], [8.575, 2.053, 2.844], [3.905, 2.773, 2.715], [8.767, 7.114, 4.912], [5.318, 10.221, 8.37], [2.137, 5.099, 6.307], [0.357, 3.568, 7.005], [0.51, 9.136, 8.811], [5.129, 10.247, 2.926], [0.653, 5.181, 1.344], [8.709, 4.179, 5.682], [8.497, 4.593, 3.134], [2.617, 3.384, 8.24], [1.422, 1.013, 9.594], [8.892, 6.534, 1.541], [10.208, 0.171, 2.986], [9.29, 7.192, 7.7], [3.133, 3.007, 0.337]], "O": [[3.521, 0.766, 1.168], [8.938, 4.178, 0.752], [3.327, 5.653, 1.39], [4.229, 1.164, 4.996], [3.029, 8.917, 1.85], [1.849, 2.085, 4.512], [8.397, 3.652, 8.283], [1.086, 9.65, 0.722], [10.654, 5.272, 4.461], [2.209, 5.976, 3.754], [5.568, 5.574, 3.536], [10.431, 7.019, 10.101], [7.574, 10.315, 4.086], [7.008, 8.331, 7.132], [7.19, 1.01, 9.798], [2.92, 9.593, 4.494], [4.051, 6.774, 5.539], [5.046, 9.233, 0.3], [0.236, 2.62, 1.859], [6.955, 5.911, 6.493], [1.696, 10.337, 6.757], [6.667, 8.135, 2.802], [5.547, 4.152, 1.384], [3.006, 9.602, 9.535], [0.753, 7.447, 5.735]], "Si": [[3.816, 5.208, 5.917], [7.565, 6.862, 7.668], [8.97, 5.484, 4.588], [10.443, 1.554, 9.515], [1.939, 6.022, 2.141], [9.826, 1.347, 1.827], [1.522, 10.027, 9.891], [4.304, 3.718, 8.402], [8.198, 10.55, 10.574], [3.453, 2.453, 4.341], [9.471, 3.93, 7.14], [6.196, 9.713, 6.949], [4.406, 10.297, 4.487], [8.806, 0.676, 3.884], [4.191, 10.001, 1.547], [5.132, 6.143, 8.685], [8.875, 0.441, 6.708], [10.48, 6.686, 1.0], [2.008, 2.64, 9.7], [6.775, 9.759, 2.761], [6.248, 1.013, 8.467], [9.725, 7.823, 6.104], [5.268, 3.995, 3.241], [4.522, 9.101, 9.389], [0.286, 10.178, 7.516], [4.101, 4.448, 0.623], [1.28, 5.994, 5.107], [10.599, 3.805, 0.736], [9.784, 8.153, 9.127]], "Y": [[6.217, 7.216, 4.74], [3.205, 8.511, 6.595], [7.025, 3.984, 9.945], [6.472, 3.65, 6.11], [7.267, 7.843, 0.664], [10.494, 3.025, 4.414], [1.028, 10.611, 4.642]]}}, "structure_relaxed_by_dft": {"cubic_cell_side_angstrom": 10.657, "positions_angstrom": {"B": [[1.73, 8.71, 1.48], [7.791, 3.223, 3.252], [1.67, 3.997, 7.198], [8.714, 5.171, 1.866], [3.516, 2.122, 1.461]], "N": [[1.097, 7.501, 1.819], [9.515, 0.986, 0.173], [7.175, 0.484, 7.034], [7.523, 10.053, 1.334], [4.378, 7.62, 8.541], [5.573, 2.576, 8.353], [9.793, 9.565, 6.325], [9.349, 1.318, 5.342], [4.646, 4.82, 9.733], [6.56, 3.081, 3.892], [8.504, 9.038, 9.772], [0.338, 3.19, 9.881], [5.195, 9.336, 5.631], [4.216, 3.834, 4.973], [6.833, 6.262, 9.125], [4.74, 4.989, 7.336], [9.907, 0.847, 8.008], [8.55, 2.055, 2.815], [3.895, 2.765, 2.715], [8.758, 7.119, 4.895], [5.301, 10.204, 8.354], [2.124, 5.098, 6.307], [0.358, 3.531, 6.96], [0.51, 9.125, 8.797], [5.125, 10.238, 2.915], [0.66, 5.18, 1.343], [8.696, 4.182, 5.678], [8.476, 4.601, 3.139], [2.607, 3.382, 8.227], [1.421, 1.013, 9.557], [8.875, 6.529, 1.532], [10.187, 0.186, 2.99], [9.286, 7.187, 7.681], [3.133, 3.003, 0.336]], "O": [[3.505, 0.76, 1.167], [8.926, 4.167, 0.757], [3.335, 5.667, 1.387], [4.231, 1.152, 5.0], [3.032, 8.894, 1.836], [1.846, 2.047, 4.496], [8.392, 3.613, 8.278], [1.083, 9.655, 0.728], [10.642, 5.268, 4.46], [2.215, 5.974, 3.75], [5.537, 5.555, 3.544], [10.436, 7.0, 10.075], [7.566, 10.286, 4.086], [7.01, 8.325, 7.121], [7.18, 1.005, 9.785], [2.918, 9.574, 4.472], [4.03, 6.768, 5.543], [5.054, 9.221, 0.292], [0.247, 2.624, 1.864], [6.944, 5.902, 6.484], [1.699, 10.323, 6.742], [6.637, 8.115, 2.784], [5.551, 4.134, 1.385], [3.0, 9.57, 9.534], [0.763, 7.46, 5.722]], "Si": [[3.802, 5.197, 5.918], [7.564, 6.852, 7.658], [8.958, 5.486, 4.588], [10.424, 1.562, 9.491], [1.94, 6.026, 2.14], [9.817, 1.35, 1.82], [1.519, 10.017, 9.874], [4.293, 3.712, 8.4], [8.192, 10.529, 10.559], [3.448, 2.436, 4.343], [9.46, 3.901, 7.126], [6.185, 9.699, 6.935], [4.406, 10.276, 4.474], [8.776, 0.69, 3.874], [4.191, 9.982, 1.537], [5.137, 6.131, 8.666], [8.854, 0.453, 6.691], [10.461, 6.683, 0.995], [2.007, 2.636, 9.682], [6.768, 9.741, 2.754], [6.231, 1.011, 8.458], [9.708, 7.826, 6.088], [5.257, 3.97, 3.246], [4.513, 9.081, 9.369], [0.288, 10.175, 7.508], [4.101, 4.445, 0.63], [1.284, 5.995, 5.104], [10.591, 3.804, 0.737], [9.776, 8.137, 9.108]], "Y": [[6.191, 7.205, 4.728], [3.178, 8.503, 6.585], [7.025, 3.953, 9.956], [6.464, 3.642, 6.113], [7.246, 7.821, 0.652], [10.506, 3.015, 4.415], [1.017, 10.552, 4.623]]}}, "notes_on_the_results": {"known_limit": "Over the 6 cells of amorphous Si₇₀Y₁₈B₁₂ oxynitride with 57% N, 3 of the 30 B atoms have only two neighbours. The learned potential's fast quench often leaves such atoms, so boron's coordination here, and the properties that depend on it, needn't be a real glass's."}, "run_times": ["melt and quench on the learned potential PET-MAD-S 1.6 (with VASP's single points, to correct its pressure), 6 runs (100 atoms): 3,390 to 6,471 s each on 4 vCPUs (AMD EPYC, Intel Xeon).", "r²SCAN+rVV10 relaxation in VASP, 6 runs (100 atoms): 322 to 657 s each on 16 vCPUs (AMD EPYC).", "r²SCAN response to a field in VASP, 4 runs (100 atoms): 961 to 2,166 s each on 16 vCPUs (AMD EPYC).", "r²SCAN+rVV10 force constants in VASP, 4 runs (100 atoms): 483 to 592 s each on 16 vCPUs (AMD EPYC).", "r²SCAN+rVV10 elastic constants in VASP, 6 runs (100 atoms): 577 to 1,160 s each on 16 vCPUs (AMD EPYC, Intel Xeon).", "HSE06 levels in VASP, 4 runs (100 atoms): 146 to 222 s each on 16 vCPUs (AMD EPYC).", "r²SCAN optical spectrum in VASP, 4 runs (100 atoms): 390 to 806 s each on 16 vCPUs (AMD EPYC)."]}